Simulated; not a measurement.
{"formula": "Li3SnV4O12", "space_group": "P1", "property": "Bader charges", "method": {"name": "r²SCAN+U (U = 1 eV on V), with Bader's analysis of the density", "program": "our DFT code", "known_error": "In our tests on over 100 crystals, our DFT code's and VASP's mean charges of an element differed by 0.01 e in the median, and by about 0.3 e at most, in perchlorates, where our DFT code's match a calculation with all the electrons."}, "notes": ["Sites are numbered by element in the order of the structure's list, and are given only where an element's atoms differ by 0.05 e or more.", "A Bader charge is not an oxidation state: in a salt it's usually smaller, and in an alloy it also counts how the atoms share the space.", "Our own script averages the atoms' charges, and gives any maximum of the density on a bond between two like atoms of a non-metal or metalloid to those atoms.", "The values leave out spin–orbit coupling.", "The remaining notes are on the crystal's structure and ground state.", "r²SCAN+U can choose the wrong magnetic order, or give one to a crystal that really has none.", "A U can give moments to a compound with one d electron that really has none, as it does the metal SrVO₃, and VO₂, whose ions really pair."], "values": {"mean_charges_e": {"Li": 0.91, "Sn": 2.54, "V": 2.23, "O": -1.18}, "charges_of_unlike_sites_e": {"V1": 2.2, "V2": 2.34, "V3": 2.2, "V4": 2.2, "O1": -1.12, "O2": -1.07, "O3": -1.27, "O4": -1.26, "O5": -1.26, "O6": -1.17, "O7": -1.25, "O8": -1.27, "O9": -1.09, "O10": -1.1, "O11": -1.06, "O12": -1.27}, "mean_basin_volumes_Å3": {"Li": 3.0, "Sn": 9.9, "V": 6.9, "O": 12.6}}, "structure": {"cell": {"a": 5.059, "b": 5.401, "c": 7.284, "alpha": 84.9, "beta": 89.52, "gamma": 89.54}, "sites": [["Li", "1a", 0, 0, 0], ["Li", "1a", 0.0041, 0.0019, 0.4993], ["Li", "1a", 0.4875, 0.4782, 0.4984], ["Sn", "1a", 0.4983, 0.4848, 0.9986], ["V", "1a", 0.0115, 0.576, 0.7713], ["V", "1a", 0.4732, 0.0351, 0.3023], ["V", "1a", 0.5201, 0.0648, 0.7801], ["V", "1a", 0.9785, 0.5527, 0.2981], ["O", "1a", 0.1126, 0.6086, 0.5467], ["O", "1a", 0.1874, 0.9068, 0.2444], ["O", "1a", 0.2013, 0.2911, 0.866], ["O", "1a", 0.3009, 0.7799, 0.8702], ["O", "1a", 0.3209, 0.4146, 0.2443], ["O", "1a", 0.381, 0.0987, 0.5359], ["O", "1a", 0.6135, 0.1117, 0.0585], ["O", "1a", 0.677, 0.4081, 0.7468], ["O", "1a", 0.6817, 0.7888, 0.3568], ["O", "1a", 0.8024, 0.9088, 0.7379], ["O", "1a", 0.8166, 0.2927, 0.364], ["O", "1a", 0.8655, 0.6105, 0.0452]], "relaxed_in": "r²SCAN+U (U = 1 eV on V)", "starting_structure": "a calculated one from the Alexandria database"}, "ground_state": {"method": "r²SCAN+U", "program": "our DFT code", "energy_above_hull_meV_per_atom": 67, "magnetic_order": "ferromagnetic"}, "run_times": {"this_property": ["Our DFT code, r²SCAN+U single point with Bader charges (20 atoms, 192 k-points, spin-polarised): 1.8 min on 16 vCPUs (Intel Xeon)."]}}